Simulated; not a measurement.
{"material": "amorphous SiO₂/largely crystalline HfO₂ with an oxide layer of 75% Sn and 25% C", "family": "dipole layers between amorphous silica and largely crystalline hafnia", "design": {"dopant": "C", "codopant": "Sn", "share": 75}, "added_cations_1e14_per_cm2": {"C": 1.81, "Sn": 5.44}, "method": "Learned potentials made this structure. NEP89 quenched the two films, and PET-MAD relaxed them, and then, with every mass set to 25 u, melted the middle of the stack at 5000 K, held it at 3200 K for 4.5 ps, cooled it to 1400 K in 9 ps and then to 100 K, and relaxed it. r²SCAN at 500 eV (PAW, Γ point, dipole correction) then relaxed it for up to 12 steps, towards 0.12 eV/Å. Atoms tagged 0 stayed where the potentials put them, and those tagged 2 moved as one body. The undoped stacks' and crystalline oxides' values were calculated beforehand in the DFT code, with the same PAW files. A threshold shift is the vacuum step of a blank, which is the same stack with a layer of HfO₂, less this stack's. In trials with C alone, no chain of bonds joined the silica to the hafnia in 12 of 16 cells. The shift of such a cell is that of two separate faces with the oxide between them, and not of a bonded gate stack. About half of the carbon was free CO₂.", "check_against_measurements": "This method missed its check: for six elements, differences between mean shifts were 0.32 V off, where 0.25 was allowed and predicting no change gives 0.44. That supports a large change's direction, and not its size. The other quantities are unchecked. No measured shift was compared for C. No measured shift was compared for Sn.", "limits": "There is no silicon channel, gate metal or fixed charge, and the layer was put at the interface by hand. The potentials have no explicit long-range electrostatics. PET-MAD's energies favour large dipoles more than r²SCAN's do, so it probably exaggerates differences between layers. The slab's free faces can set its gap. The melt's height is fixed by an assumed volume for each oxide, which the added thickness mostly repeats.", "note": "This is one small glass. Its step scatters from glass to glass by 0.6 to 1.2 V, depending on the layer, so only the mean of many is a prediction. A state's shares are as the DFT code divides it among the atoms, and another division would give other shares.", "zero_of_the_shifts": "The blank only adds HfO₂ to HfO₂, which should shift nothing, yet its vacuum step lies 0.26 ± 0.05 V from that of the stack with no layer, for an unknown cause. So the zero of these shifts is unsure by about that much, and those from the blank were mostly more negative than the measured ones. This layer's mean shift is negative from the blank and positive from the stack with no layer, so the calculation doesn't show which way it moves a threshold.", "threshold_shift_of_all_cells_V": {"mean": -0.036, "standard_error": 0.083, "cells": 109, "mean_from_the_stack_with_no_layer": 0.243}, "r2SCAN": {"vacuum_step_hafnia_less_silica_eV": -2.794, "slab_gap_eV": 2.466, "highest_filled_state_shares": {"O": 0.96, "Si": 0.03, "Hf": 0.0, "Sn": 0.01, "C": 0.0}, "lowest_empty_state_shares": {"O": 0.57, "Si": 0.01, "Hf": 0.12, "Sn": 0.31, "C": 0.0}, "threshold_shift_V": 1.371, "largest_force_left_eV_per_angstrom": 0.112, "dopants": {"C": {"effective_coordination_number": 1.99, "oxygen_bond_angstrom": 1.161, "share_of_its_oxygens_on_Si": 0.0, "share_of_its_oxygens_on_Hf": 0.25}, "Sn": {"effective_coordination_number": 4.7, "oxygen_bond_angstrom": 2.018, "share_of_its_oxygens_on_Si": 0.46, "share_of_its_oxygens_on_Hf": 0.46}}, "Si_O_Si_bridges": 40, "oxygens_on_one_Si": 16, "O_O_bonds": 0}, "structure_from_the_learned_potentials": {"cell_angstrom": [10.5, 10.5, 30.0], "elements": "O O Si O O O O O O Si Si O Si Si Si O O O Si O O O Si O O O Si Si O O Si O O O Si O Si O O Si O O O O O Si O Si O Si Si O O Si Si Si O O O O O Si O O O O Si Si O O O O Hf Hf O Hf O O Hf O Hf O O Hf Hf O Hf O Hf O O O O O O Hf O O O O O Hf O Hf O O Hf Hf O O Hf O O O O O O O O O Hf O O O O Hf O O Hf Hf Hf O O Hf O Hf Hf O O O O O Hf O Sn O O Sn O O O Sn Sn C O O Sn O Sn C O O O O O O O O", "tags": "100001000111110101000100000111101001000111011101100111001001000100101010111212121111222121222211111122111121212122212122121122121111222222221122111111111111111111111111", "positions_angstrom": [[5.206, 4.34, 10.321], [2.27, 1.735, 8.579], [4.449, 5.534, 6.381], [8.019, 7.15, 5.389], [8.524, 3.012, 6.613], [9.817, 5.677, 10.393], [5.318, 6.712, 5.64], [0.569, 9.319, 8.829], [6.514, 10.289, 7.879], [2.981, 0.813, 9.742], [1.615, 8.534, 14.146], [5.761, 8.724, 9.874], [2.425, 0.572, 12.68], [6.342, 7.844, 15.918], [6.81, 8.898, 8.696], [8.431, 2.806, 17.867], [5.598, 1.404, 6.016], [8.325, 9.051, 9.311], [6.651, 0.181, 6.281], [6.735, 7.722, 7.586], [9.37, 0.597, 8.032], [1.687, 9.679, 13.006], [8.494, 4.187, 7.726], [1.124, 5.967, 8.504], [9.398, 8.479, 7.08], [2.342, 7.92, 7.358], [1.857, 1.486, 6.991], [9.882, 4.005, 10.31], [4.456, 1.252, 10.284], [2.33, 7.206, 13.541], [5.118, 3.216, 16.879], [7.057, 4.287, 8.426], [3.853, 5.498, 12.391], [2.818, 5.676, 6.287], [5.484, 4.293, 8.771], [8.251, 2.778, 14.61], [4.62, 2.615, 6.514], [8.17, 0.663, 5.844], [8.886, 5.684, 7.31], [5.573, 8.078, 11.333], [4.062, 0.512, 12.758], [6.112, 6.523, 11.435], [1.88, 10.378, 6.759], [3.97, 8.057, 11.621], [1.966, 1.622, 13.859], [0.951, 5.689, 10.085], [4.791, 5.529, 7.976], [3.019, 6.851, 12.128], [6.501, 8.713, 12.501], [1.972, 9.331, 7.992], [1.638, 6.504, 7.038], [9.025, 3.211, 11.392], [9.49, 9.012, 11.902], [5.016, 4.492, 11.918], [9.27, 1.555, 6.709], [6.573, 7.714, 5.967], [1.897, 6.619, 10.974], [0.367, 1.914, 6.432], [4.869, 4.063, 5.781], [6.514, 1.526, 12.017], [4.868, 2.918, 8.115], [9.285, 6.987, 6.427], [3.149, 9.836, 8.984], [6.428, 4.499, 12.8], [9.59, 3.572, 8.754], [6.321, 9.27, 5.494], [4.904, 1.568, 11.83], [9.541, 9.507, 8.336], [2.055, 0.868, 11.107], [3.066, 2.214, 6.194], [1.041, 4.063, 10.435], [0.346, 6.641, 6.036], [4.895, 4.233, 20.394], [8.419, 4.236, 20.508], [1.291, 0.639, 18.993], [3.173, 0.623, 23.074], [4.928, 0.559, 18.982], [8.423, 9.715, 22.595], [4.83, 9.715, 20.52], [6.672, 7.31, 24.609], [10.333, 2.002, 18.428], [8.536, 0.538, 18.921], [10.131, 5.562, 20.944], [2.134, 2.34, 15.659], [10.173, 5.871, 23.085], [3.169, 4.497, 24.559], [8.426, 3.206, 24.182], [8.629, 6.085, 13.894], [4.924, 8.458, 24.179], [8.35, 5.476, 18.97], [1.424, 6.987, 22.793], [4.922, 1.742, 22.788], [4.923, 6.989, 22.791], [3.171, 9.747, 24.542], [9.455, 5.271, 16.385], [8.622, 9.719, 20.472], [10.236, 0.322, 21.042], [6.618, 5.554, 20.932], [0.121, 8.208, 14.544], [10.458, 8.457, 20.15], [10.171, 7.309, 24.608], [3.173, 5.87, 23.085], [3.166, 0.479, 20.866], [1.4, 4.413, 20.386], [7.754, 8.366, 15.262], [6.712, 0.012, 20.9], [6.672, 5.873, 23.082], [3.078, 1.777, 19.136], [10.177, 2.056, 24.602], [10.06, 3.14, 20.155], [8.423, 8.461, 24.18], [5.224, 8.099, 19.484], [8.428, 4.465, 22.602], [1.427, 1.741, 22.783], [1.418, 9.712, 22.595], [0.381, 2.241, 16.542], [6.675, 9.753, 24.551], [1.783, 5.046, 15.616], [4.928, 9.714, 22.596], [10.178, 4.499, 24.56], [1.465, 9.699, 20.445], [3.173, 2.053, 24.609], [6.702, 3.017, 20.133], [1.43, 6.06, 19.111], [4.918, 4.463, 22.603], [4.922, 3.206, 24.184], [2.477, 9.073, 15.418], [6.673, 4.5, 24.553], [3.291, 7.049, 19.421], [3.546, 9.649, 16.879], [9.939, 6.874, 19.023], [3.182, 5.609, 20.949], [8.422, 6.99, 22.791], [10.175, 0.622, 23.076], [6.673, 2.059, 24.605], [1.423, 8.456, 24.18], [6.673, 0.624, 23.077], [3.175, 7.307, 24.611], [10.172, 9.751, 24.55], [8.424, 1.741, 22.789], [1.594, 3.19, 18.705], [3.194, 3.122, 20.662], [1.426, 3.205, 24.181], [1.423, 4.461, 22.6], [9.322, 7.118, 15.523], [5.994, 1.821, 16.838], [9.166, 0.634, 12.773], [8.103, 3.905, 16.203], [8.096, 7.95, 19.699], [10.033, 7.68, 17.312], [6.222, 4.369, 16.619], [7.679, 2.919, 12.771], [6.985, 6.865, 13.242], [2.506, 5.739, 16.195], [3.841, 3.378, 15.914], [3.191, 6.446, 16.807], [6.81, 1.569, 18.647], [4.839, 5.684, 19.006], [6.645, 6.701, 19.093], [9.313, 10.064, 12.335], [5.678, 6.911, 14.756], [6.84, 6.972, 17.184], [3.072, 8.386, 20.898], [4.386, 3.029, 12.307], [5.321, 8.999, 16.439], [2.697, 8.81, 18.461], [4.55, 3.177, 18.468], [3.009, 1.09, 16.961]]}, "structure_after_r2SCAN": {"cell_angstrom": [10.5, 10.5, 30.0], "elements": "O O Si O O O O O O Si Si O Si Si Si O O O Si O O O Si O O O Si Si O O Si O O O Si O Si O O Si O O O O O Si O Si O Si Si O O Si Si Si O O O O O Si O O O O Si Si O O O O Hf Hf O Hf O O Hf O Hf O O Hf Hf O Hf O Hf O O O O O O Hf O O O O O Hf O Hf O O Hf Hf O O Hf O O O O O O O O O Hf O O O O Hf O O Hf Hf Hf O O Hf O Hf Hf O O O O O Hf O Sn O O Sn O O O Sn Sn C O O Sn O Sn C O O O O O O O O", "tags": "100001000111110101000100000111101001000111011101100111001001000100101010111212121111222121222211111122111121212122212122121122121111222222221122111111111111111111111111", "positions_angstrom": [[5.164, 4.214, 10.316], [2.27, 1.735, 8.579], [4.449, 5.534, 6.381], [8.019, 7.15, 5.389], [8.524, 3.012, 6.613], [9.864, 5.628, 10.446], [5.318, 6.712, 5.64], [0.569, 9.319, 8.829], [6.514, 10.289, 7.879], [3.014, 0.808, 9.701], [1.616, 8.34, 13.97], [5.755, 8.767, 9.88], [2.456, 0.357, 12.555], [6.348, 7.549, 15.686], [6.81, 8.898, 8.696], [8.335, 2.419, 17.824], [5.598, 1.404, 6.016], [8.327, 9.043, 9.313], [6.651, 0.181, 6.281], [6.735, 7.722, 7.586], [9.37, 0.597, 8.032], [1.736, 9.44, 12.796], [8.494, 4.187, 7.726], [1.124, 5.967, 8.504], [9.398, 8.479, 7.08], [2.342, 7.92, 7.358], [1.857, 1.486, 6.991], [9.901, 3.958, 10.314], [4.493, 1.209, 10.261], [2.312, 6.968, 13.463], [5.069, 2.787, 16.67], [7.057, 4.287, 8.426], [3.928, 5.35, 12.39], [2.818, 5.676, 6.287], [5.484, 4.293, 8.771], [8.25, 2.836, 14.654], [4.62, 2.615, 6.514], [8.17, 0.663, 5.844], [8.886, 5.684, 7.31], [5.646, 7.989, 11.279], [4.091, 0.305, 12.674], [6.254, 6.459, 11.191], [1.88, 10.378, 6.759], [4.057, 7.898, 11.637], [1.928, 1.358, 13.733], [0.983, 5.615, 10.062], [4.791, 5.529, 7.976], [3.095, 6.69, 12.079], [6.558, 8.535, 12.501], [1.972, 9.331, 7.992], [1.638, 6.504, 7.038], [9.062, 3.15, 11.412], [9.329, 9.188, 11.952], [5.007, 4.28, 11.905], [9.27, 1.555, 6.709], [6.573, 7.714, 5.967], [2.001, 6.495, 10.912], [0.367, 1.914, 6.432], [4.869, 4.063, 5.781], [6.548, 1.416, 12.05], [4.868, 2.918, 8.115], [9.285, 6.987, 6.427], [3.149, 9.836, 8.984], [6.471, 4.386, 12.692], [9.59, 3.572, 8.754], [6.321, 9.27, 5.494], [4.941, 1.411, 11.817], [9.541, 9.507, 8.336], [2.073, 0.812, 11.047], [3.066, 2.214, 6.194], [1.062, 3.987, 10.395], [0.346, 6.641, 6.036], [4.735, 3.687, 20.032], [8.303, 3.582, 20.06], [1.171, 0.092, 18.643], [3.025, 0.015, 22.666], [4.743, -0.04, 18.559], [8.275, 9.107, 22.187], [4.654, 9.126, 20.127], [6.524, 6.702, 24.2], [10.191, 1.408, 18.119], [8.383, -0.051, 18.509], [9.951, 4.988, 20.503], [2.006, 2.069, 15.506], [10.025, 5.262, 22.677], [3.021, 3.888, 24.151], [8.278, 2.598, 23.774], [8.656, 5.88, 13.848], [4.776, 7.85, 23.771], [8.153, 4.866, 18.529], [1.276, 6.379, 22.385], [4.774, 1.133, 22.38], [4.776, 6.381, 22.382], [3.023, 9.139, 24.134], [9.533, 5.206, 16.448], [8.502, 9.097, 20.062], [10.084, -0.272, 20.624], [6.48, 4.961, 20.521], [0.1, 8.082, 14.337], [10.323, 7.845, 19.778], [10.024, 6.701, 24.2], [3.025, 5.262, 22.677], [3.02, -0.102, 20.495], [1.242, 3.875, 19.999], [7.729, 8.214, 15.131], [6.559, -0.557, 20.458], [6.524, 5.265, 22.674], [2.913, 1.264, 18.834], [10.029, 1.448, 24.194], [10.012, 2.533, 19.891], [8.275, 7.852, 23.772], [5.098, 7.517, 19.14], [8.28, 3.857, 22.194], [1.279, 1.132, 22.375], [1.271, 9.104, 22.187], [0.196, 1.775, 16.276], [6.527, 9.144, 24.143], [1.611, 4.38, 15.149], [4.78, 9.105, 22.188], [10.03, 3.891, 24.151], [1.316, 9.093, 20.038], [3.025, 1.445, 24.2], [6.536, 2.394, 19.868], [1.287, 5.54, 18.705], [4.771, 3.855, 22.195], [4.774, 2.598, 23.775], [2.478, 8.861, 15.232], [6.526, 3.891, 24.145], [3.131, 6.497, 19.047], [3.563, 9.347, 16.708], [9.784, 6.302, 18.52], [3.036, 5.054, 20.554], [8.274, 6.381, 22.383], [10.027, 0.013, 22.667], [6.525, 1.451, 24.196], [1.275, 7.848, 23.772], [6.525, 0.016, 22.668], [3.028, 6.699, 24.203], [10.024, 9.142, 24.142], [8.276, 1.132, 22.38], [1.469, 2.682, 18.329], [3.019, 2.582, 20.358], [1.278, 2.597, 23.773], [1.275, 3.853, 22.192], [9.319, 7.034, 15.361], [5.931, 1.386, 16.569], [9.075, 0.732, 13.023], [8.111, 3.829, 16.335], [7.968, 7.306, 19.371], [10.005, 7.621, 17.133], [6.162, 3.981, 16.63], [7.735, 2.802, 12.796], [7.041, 6.602, 13.035], [2.323, 5.15, 15.67], [3.806, 3.033, 15.718], [2.963, 5.927, 16.23], [6.654, 0.978, 18.373], [4.655, 5.15, 18.611], [6.48, 6.121, 18.718], [9.176, 10.198, 12.477], [5.708, 6.636, 14.516], [6.901, 6.568, 16.868], [2.927, 7.79, 20.558], [4.402, 2.847, 12.358], [5.307, 8.62, 16.299], [2.657, 8.351, 18.174], [4.447, 2.62, 18.231], [2.903, 0.759, 16.725]]}, "run_times": ["melt and quench of 2 cells with the learned potential PET-MAD, 64 runs (168 atoms): 2,251 to 5,944 s each on 4 vCPUs (AMD EPYC, Intel Xeon).", "r²SCAN relaxation, 119 runs (168 atoms): 182 to 920 s each on 16 vCPUs (AMD EPYC, Intel Xeon).", "HSE06 single point, 4 runs (168 atoms): 528 to 928 s each on 16 vCPUs (AMD EPYC, Intel Xeon)."]}